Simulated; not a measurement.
{"formula": "C10H20O6", "space_group": "P2_1", "property": "refractive index and optical absorption", "method": {"name": "r²SCAN+rVV10 by independent particles, moved to HSE06's gap, without excitons, local fields, phonons or spin–orbit coupling", "program": "dft", "known_error": "In our tests on three crystals of molecules or rare-gas atoms the refractive index was 6 to 9% too high, partly because their relaxed cells are denser than the measured ones."}, "notes": ["The onsets rest on HSE06's gap, which is too narrow in such crystals, and leave out excitons, which lower a real edge and so take back much of that error, or reverse it. In our two tests, that gap lay 0.3 and 0.4 eV above the measured edge of absorption.", "The remaining notes are on the crystal's structure and ground state.", "In a crystal of molecules, the gap in r²SCAN+rVV10 was typically 35 to 45% narrower than by G₀W₀ in our tests."], "values": {"refractive_index_at_long_wavelengths": 1.55, "electronic_permittivity": 2.39, "refractive_index_at_589_nm": 1.56, "refractive_index_at_589_nm_by_polarisation": {"at 5° from a": 1.55, "along b": 1.56, "nearly perpendicular to the ab plane": 1.57}, "birefringence_at_long_wavelengths": 0.019, "birefringence_at_589_nm": 0.019, "abbe_number": 79, "onset_of_direct_absorption_at_1_per_μm_eV": 7.47, "onset_above_band_gap_eV": 0.29, "onset_of_direct_absorption_at_10_per_μm_eV": 8.63, "direct_absorption_at_589_nm_per_μm": 0, "efficiency_of_an_ideal_solar_cell_0.5_μm_thick_by_direct_absorption_percent": 0.0}, "structure": {"cell": {"a": 5.779, "b": 8.364, "c": 12.155, "beta": 103.6}, "sites": [["C", "2a", 0.022, 0.0061, 0.2687], ["C", "2a", 0.0269, 1, 0.8442], ["C", "2a", 0.0282, 0.8736, 0.4349], ["C", "2a", 0.0384, 0.3276, 0.7552], ["C", "2a", 0.1146, 0.7813, 0.1633], ["C", "2a", 0.1884, 0.6064, 0.1588], ["C", "2a", 0.2237, 0.388, 0.5491], ["C", "2a", 0.2063, 0.8381, 0.544], ["C", "2a", 0.2271, 0.0378, 0.2112], ["C", "2a", 0.3967, 0.5589, 0.254], ["H", "2a", 0.0105, 0.8126, 0.0779], ["H", "2a", 0.0123, 0.3776, 0.1353], ["H", "2a", 0.07, -0.0003, 0.7615], ["H", "2a", 0.1274, 0.5873, 0.7638], ["H", "2a", 0.1832, 0.041, 0.9069], ["H", "2a", 0.1266, 0.5925, -0.0084], ["H", "2a", 0.1518, 0.732, 0.5833], ["H", "2a", 0.2279, 0.3064, 0.7911], ["H", "2a", 0.2113, 0.9397, 0.6006], ["H", "2a", 0.2332, 0.4843, 0.4898], ["H", "2a", 0.2698, 0.1731, 0.0847], ["H", "2a", 0.2711, 0.2754, 0.5146], ["H", "2a", 0.3521, 0.4112, 0.629], ["H", "2a", 0.3734, 0.1048, 0.2651], ["H", "2a", 0.3548, 0.5795, 0.3355], ["H", "2a", 0.3823, 0.8208, 0.5281], ["H", "2a", 0.4356, 0.4323, 0.2457], ["H", "2a", 0.4275, 0.3907, 0.0442], ["H", "2a", 0.4436, 0.7421, 1], ["H", "2a", 0.4452, 0.128, 0.749], ["O", "2a", 0.0391, 0.7539, 0.3526], ["O", "2a", 0.1019, 0.0166, 0.3877], ["O", "2a", 0.1366, 0.1181, 0.1093], ["O", "2a", 0.269, 0.5856, 0.0546], ["O", "2a", 0.3177, 0.8849, 0.1924], ["O", "2a", 0.4755, 0.2792, 0.0573]], "relaxed_in": "r²SCAN+rVV10", "starting_structure": "a measured one from the Crystallography Open Database"}, "ground_state": {"method": "r²SCAN+rVV10", "program": "dft", "energy_above_hull_meV_per_atom": 149, "magnetic_order": "none"}, "notes_on_the_results": {"notes": ["Every transition is moved up by 1.24 eV, which makes the least direct gap 7.18 eV, as in HSE06. That is also its band gap.", "The transition across r²SCAN+rVV10's least direct gap, at Γ, is weak: its Kane energy 2|p|²/m is 0.07 eV, as a mean over polarisations. That is summed over the 2 transitions within about 0.03 eV of the lowest. The first transition at that point whose mean Kane energy is 1 eV or more lies 2.19 eV higher.", "Some polarisation reaches 1 per μm at 7.19 eV, and at 7.68 eV all of them do, a spread of 0.50 eV. The first polarisation lies at 50° from a and the last at 32° from c, 86° apart.", "The remaining notes are on the crystal's structure and ground state.", "Its volume ends 8% smaller than in the measured structure from which it began. The calculation leaves out thermal and zero-point expansion."]}, "run_times": {"this_property": ["HSE06 single point with band energies (72 atoms, 18 k-points, bands at 7 k-points): 32 s on 32 vCPUs (Intel Xeon).", "r²SCAN+rVV10 single point with independent-particle optics (72 atoms, 36 k-points, 258 bands, k·p interpolation between the k-points): 34 s on 16 vCPUs (AMD EPYC).", "r²SCAN+rVV10 single point with independent-particle optics (72 atoms, 36 k-points, 1 k-point for the optics, 115 empty bands): 48 s on 16 vCPUs (Intel Xeon).", "Together these used 39 vCPU-minutes."]}}